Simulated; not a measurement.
{"formula": "Cu2CdSiSe3S", "space_group": "Cm", "property": "second-order optical susceptibility", "method": {"name": "r²SCAN perturbation theory to third order, for the electrons at low frequency with the ions held", "program": "The DFT code, with our own scripts for the figures over directions", "known_error": "In our tests on CdTe, ZnGeP₂, GaAs and ZnO, whose gaps in r²SCAN are under 1.5 eV, the largest entries were 1.2, 1.2, 1.35 and 3.2 times those measured with infrared light (ZnO's by Zu et al., arXiv:2304.14532), and a smaller entry was far rougher."}, "notes": ["The response has local fields but no excitons, and keeps r²SCAN's own gap, which is about 0.9 eV on its k-mesh, though a mesh can miss the band edges.", "d is half of χ⁽²⁾, in Voigt's notation with x along a, y along b and z normal to both. Symmetry, and Kleinman's at low frequency, gives the entries that aren't listed, and all change sign in the inverted crystal.", "A powder's d is Kurtz and Perry's root mean square over orientations, which ignores phase matching. The largest d is a size, without its sign.", "Copper's filled 3d levels lie too high in r²SCAN, which often makes the gap far too narrow, so the electrons' response may be several times too large.", "The remaining notes are on the crystal's structure and ground state.", "r²SCAN puts Cu's and Ag's filled d levels too high, so such a compound's gap is typically 0.6 to 1.1 eV too narrow, and can close."], "values": {"powder_d_pm_per_V": 23.7, "largest_d_with_pump_and_harmonic_polarised_alike_pm_per_V": 41.7, "light_polarised_for_that_d": "at θ = 52° from z and φ = 90° from x", "d_pm_per_V": {"d32": 34.2, "d31": -14.0, "d33": 10.9, "d13": -2.13, "d12": 0.74, "d11": -0.33}, "refractive_indices_for_light_polarised": {"at θ = 72° from z and φ = 180° from x": 2.786, "along b": 2.844, "at θ = 18° from z and φ = 0° from x": 2.849}, "miller_ratio_pm_per_V": 0.069}, "structure": {"cell": {"a": 7.996, "b": 8.022, "c": 6.658, "beta": 126.3}, "sites": [["Cu", "4b", 0, 0.2357, 0], ["Cd", "2a", 0.4883, 0, 0.4791], ["Si", "2a", 0.9994, 0, 0.4806], ["Se", "2a", 0.6423, 0, 0.2172], ["Se", "4b", 0.1274, 0.2235, 0.7484], ["S", "2a", 0.0897, 0, 0.2321]], "relaxed_in": "r²SCAN", "starting_structure": "a calculated one from the Open Quantum Materials Database"}, "ground_state": {"method": "r²SCAN", "program": "dft", "energy_above_hull_meV_per_atom": 7, "magnetic_order": "none"}, "notes_on_the_results": {"notes": ["Miller's ratio is the powder's d over the cube of the mean linear susceptibility. The run bounds its own numerical error at 0.01 pm/V in an entry of d."]}, "run_times": {"this_property": ["r²SCAN DFPT Raman tensors and χ⁽²⁾ with their ground state (8 atoms, 4×4×4 k-mesh, 1,440-point k-mesh for the density and further k-points of its own for the field's response): 38 min on 16 vCPUs (AMD EPYC)."]}}